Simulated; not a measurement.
{"formula": "CoCr2O4", "space_group": "Fd-3m", "property": "the electronic and static permittivities, Born charges and optical vibrations at Γ", "method": {"name": "the dielectric response, starting from the crystal as relaxed in r²SCAN", "program": "our DFT code", "run_in": "r²SCAN, with HSE06's ε∞", "as_run": ["Our DFT code calculated the vibrations at Γ and the Born charges in r²SCAN, from the forces and the Berry phases with atoms moved, for the relaxed crystal, in its magnetic order. Perturbation theory here doesn't take that functional with spin, so the electronic permittivity is HSE06's, on the same structure. In our tests HSE06's electronic permittivity was 5% below the measured one in MnO, and 7 to 25% below PBEsol+U's in four oxides."], "by_quantity": ["birefringence: HSE06, on the structure from r²SCAN, of the electrons alone, at long wavelengths; in size", "electronic permittivity: HSE06, on the structure from r²SCAN", "refractive index: HSE06, on the structure from r²SCAN, of the electrons alone, at long wavelengths"], "in_general": "Perturbation theory gives the electronic permittivity and, except in most magnets, the Born charges. Where it can't take the ground state's functional, another stands in. Harmonic vibrations give the ions' part. Against measurements, r²SCAN's electronic permittivity was typically 5% off (HSE06's 2%), at worst 31% high or 66% low, and the top frequency 3%. Across 120 crystals, r²SCAN's static permittivity was typically 4% off below 20, and 21% above. Our DFT code gives the electrons' response and force constants. A repeat uses VASP. Our own scripts take slopes where runs give only forces or Berry phases, impose symmetry and sum rules, find the modes, and apply Gonze and Lee's formulas."}, "notes": ["Our DFT code calculated the vibrations at Γ and the Born charges in r²SCAN, from the forces and the Berry phases with atoms moved, for the relaxed crystal, in its magnetic order. Perturbation theory here doesn't take that functional with spin, so the electronic permittivity is HSE06's, on the same structure. In our tests HSE06's electronic permittivity was 5% below the measured one in MnO, and 7 to 25% below PBEsol+U's in four oxides."], "structure": {"origin_choice": 2, "cell": {"a": 8.315}, "sites": [["Co", "8a", 0.125, 0.125, 0.125], ["Cr", "16d", 0.5, 0.5, 0.5], ["O", "32e", 0.2614, 0.2614, 0.2614]], "relaxed_in": "r²SCAN", "starting_structure": "a measured one from the Crystallography Open Database"}, "values": {"electronic_permittivity": "4.72 (in HSE06, on the structure from r²SCAN)", "static_permittivity": 10.4, "refractive_index": "2.174 (in HSE06, on the structure from r²SCAN)", "birefringence": "0 (in HSE06, on the structure from r²SCAN)", "lowest_optical_vibration_at_Γ_in_cm⁻¹": "194 (in r²SCAN)", "highest_vibration_at_Γ_without_the_longitudinal_shift_in_cm⁻¹": "671 (in r²SCAN)", "highest_vibration_at_Γ_with_the_longitudinal_shift_in_cm⁻¹": 713}, "notes_on_the_results": {"notes": ["Electronic permittivity ε∞, with the ions held: 4.72. Well below the gap and above the vibrations, the mean gives a refractive index of 2.174.", "Born charges in e, as means over directions: Co +2.39, Cr +3.25 (principal values +2.79, +2.79 and +4.19), O −2.23.", "Static permittivity, with the ions free and the cell held: 10.4. Of the 5.72 that the ions add to the mean, 4.02 comes from the vibration at 469 cm⁻¹ (kinetic energy 67% O and 33% Cr), 0.72 from that at 584 cm⁻¹ (80% O and 18% Cr) and 0.67 from that at 209 cm⁻¹ (60% Co, 27% Cr and 13% O). The polar vibrations' mean frequency, weighted by what each adds and taken over inverse squares, is 389 cm⁻¹.", "Optical vibrations at Γ, without the longitudinal shift, in cm⁻¹: 194 (×3), 199 (×3), 209* (×3), 322 (×2), 392* (×3), 427 (×3), 445 (×3), 453 (×2), 469* (×3), 484 (×2), 500, 505 (×3), 584* (×3), 593 (×3), 641, 671. Those marked * are infrared-active. The lowest one's kinetic energy is 94% Co, and the highest one's 100% O. With the field that a long polar wave brings, the highest frequency in any direction is 713 cm⁻¹, and that vibration's kinetic energy is 72% O and 25% Cr.", "For comparison, the crystal was relaxed again and calculated wholly in PBEsol, with a U of 3.32 eV on Co and 2.8 eV on Cr. Its volume there is 0.3% larger. That gives a mean electronic permittivity of 6.08 and a static one of 11.2, with the lowest vibration at 192 cm⁻¹."]}, "run_times": {"this_calculation": ["Our DFT code, r²SCAN finite-difference Γ-point phonons with their ground state (14 atoms, 5×5×5 k-mesh, spin-polarised): 77 s on 16 vCPUs (Intel Xeon).", "Our DFT code, r²SCAN single point with Berry-phase polarisation, 5 runs (14 atoms, 5×5×5 k-mesh, spin-polarised): 1.8 to 5.0 min each on 4 vCPUs (AMD EPYC), summing to 19 min.", "Our DFT code, HSE06 single point (14 atoms, 3×3×3 k-mesh, spin-polarised): 46 s on 16 vCPUs (Intel Xeon).", "Our DFT code, HSE06 DFPT permittivity and Born charges with their ground state (14 atoms, 3×3×3 k-mesh, spin-polarised): 94 s on 16 vCPUs (Intel Xeon).", "Our DFT code, PBEsol+U single point, 5 runs (14 atoms, spin-polarised): from 9 s (4×4×4 k-mesh, light settings) to 13 s (7×7×7 k-mesh) on 4 vCPUs (AMD EPYC), summing to 53 s.", "Our DFT code, PBEsol+U search for the lowest filling of the orbitals, 2 runs (14 atoms, 16 k-points, spin-polarised, light settings): 3 to 7 s each on 4 vCPUs (AMD EPYC).", "Our DFT code, PBEsol+U relaxation (14 atoms, 4×4×4 k-mesh, spin-polarised, 4 steps): 16 s on 4 vCPUs (AMD EPYC).", "Our DFT code, PBEsol+U single point with band energies, 4 runs (14 atoms, 7×7×7 k-mesh, spin-polarised): from 15 s (bands at 15 k-points) to 24 s (bands at 21 k-points) on 4 vCPUs (AMD EPYC), summing to 73 s.", "Our DFT code, PBEsol+U DFPT Γ-point phonons, permittivity and Born charges with their ground state (14 atoms, 5×5×5 k-mesh, spin-polarised): 99 s on 16 vCPUs (AMD EPYC).", "Together these used 2.9 vCPU-hours."]}}